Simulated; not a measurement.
{"defect": "interstitial O", "place": "0.5 Å into the GaAs from interface 2, the lower cation-terminated (001) face of GaAs under Al₂O₃", "stack": "Al₂O₃ on Ga-terminated GaAs(001)", "series": ["interstitial O in a stack of Al₂O₃ on Ga-terminated GaAs(001), by its depth at interface 2, the lower cation-terminated (001) face of GaAs under Al₂O₃"], "model": "The clean cell has 257 atoms and is 11.3 × 11.3 Å in the plane. It repeats 18 Å of GaAs and 13 Å of amorphous Al₂O₃, with no vacuum. The cell is a periodic stack of 18 Å of GaAs(001), at its own r²SCAN lattice in the plane, and 13 Å of amorphous Al₂O₃, of about 3.2 g/cm³. The channel's two faces have 31 Ga–O and 2 Ga–H bonds. The film has just enough oxygen to close every shell. The learned potentials NEP89 and PET-MAD melted the film and cooled it over about 140 ps, with restraints that kept the faces' chosen bonds, the layers and a small dipole, and kept it from crystallising. It was chosen from several such quenches for a clean gap and a weak field in the channel, in r²SCAN. r²SCAN made and undid 24 defects in it, to let it settle, and relaxed its atoms and its period. A real interface has many local structures, and this is only one model.", "method": "Plane-wave PAW DFT in our DFT code, with waves that fade out about a cutoff of 510 eV and end at 561, the one k-point (¼, ¼, ¼) and 0.01 eV of Gaussian smearing. The meta-GGA r²SCAN and the screened hybrid HSE06 each relaxed all the atoms, at a fixed lattice. The learned potential PET-MAD, which knows no charge, relaxed 78 starts near this site and proposed 32 forms. Rough neutral single points, and then the relaxed states' orbitals, suggested which charges could be stable with the Fermi level between about -1.6 and 2.7 eV on HSE06's scale below. No charge past ±4 was tried, nor past ±2 in a cell that differs from the clean one only by an O atom or an added H. r²SCAN relaxed the likeliest forms, and some that were built by rule, with the charge +2, +1, 0, −1 or −2. In each charge that it held, it also relaxed any new form among the lowest two that another learned potential found from those forms and 32 or more distortions. That search had two rounds, whose starts and forms are counted together, repeats included. The second had more and other distortions, and handed up to twice as many forms to r²SCAN. HSE06 relaxed the lowest of them and further starts, with the charge +1, 0, −1 or −2. Each charge's lowest state was then solved again, in every functional, with a free spin and a search for lower electronic states. A charge counts only if it stays at the defect. Its periodic images are removed by this study's own solution of Komsa and Pasquarello's model, with a Gaussian charge and a fitted dipole between layers of calculated permittivity, lined up at the far atoms. As a check, HSE06 relaxed each state again in a cell of twice the area, without that search. A layer's band edges are calculated apart, in the same functional on a k-mesh, and lined up by the potential at its inner atoms. They are the bulk material's, and lack a thin layer's confinement, though a monolayer's are those of the lone sheet. A crystal's have r²SCAN's shift from spin–orbit coupling, which nothing else has, and a glass's lie in the tails of its bands. No energy has vibrations or temperature.", "known_errors": "Against 10 measured levels of dangling bonds at Si and SiC under SiO₂, HSE06 was 0.58 eV off on average (28% of the gap). That failed our check, as it did no better between like cases than predicting no change. On Si its +1/0 levels were on average 0.31 eV too low (28%), and its 0/−1 levels 0.13 eV too high (12%). On SiC those of a C adatom over a second-layer C, which may not be the measured centre, were 2.01 eV too high (62%). Against 46 measured levels of main-group defects in bulk crystals, placed in the middle of such stacks' channels, HSE06 gave a value for 43, and was 0.13 eV off on average (7% of the gap). That missed our marks, but beat predicting no change between like cases. Against 24 measured levels of transition metals placed likewise, HSE06 was 0.18 eV off on average (13% of the gap). That passed our check. Against 9 measured levels in insulators, which are less surely assigned, HSE06 gave a value for 7, and was 0.54 eV off on average (8% of the insulator's calculated gap), mostly too low. That missed our marks, but beat predicting no change between like cases. Against 36 measured valence offsets at insulators, HSE06 was 0.73 eV off on average (36% of their size), mostly too low. That missed our marks, but beat predicting no change between like cases. HSE06's isotropic hyperfine couplings were a median of 22% from 9 measured ones. That missed our marks, but beat predicting no change between like cases. This stack's HSE06 barrier for holes from GaAs into amorphous Al₂O₃, as a mean over its interfaces, is 0.04 eV (1%) under the median of 3 laboratories' measurements, which span 0.7 eV. This stack's HSE06 barrier for electrons from the valence edge of GaAs into amorphous Al₂O₃, as a mean over its interfaces, is 0.83 eV (24%) under the median of 2 laboratories' measurements. A 4×4 k-mesh moved r²SCAN's formation energies of seven defects by up to 0.03 eV (about 1%) in a stack on Si that is 12 Å wide, and a Si vacancy's by 0.18 eV (about 5%) in one of 11 Å. The search for forms had one round unless the method says two, and it can miss a lower one, above all in a glass. After one round, a harder search put some charge over 0.1 eV lower in r²SCAN in 18 of 70 random defects, by 0.55 eV on average (19% of those formation energies) and up to 1.3. After two, a third round did so in 8 of 50 others, by 0.47 eV on average (23% of those formation energies) and up to 1.0. A state with fewer than two unpaired electrons had our DFT code's light search for lower electronic states, and its standard one lowered none of 180 such states. In 139 defects, VASP's r²SCAN levels on the same structures differed by 0.02 eV on average (0.8% of the first layer's HSE06 gap).", "notes": ["In charge 0 the atoms ended in different forms in HSE06 and r²SCAN, so part of their difference is one of structure.", "In charge −1 it lies 0.5 Å into the amorphous Al₂O₃ from interface 2, the lower cation-terminated (001) face of GaAs under Al₂O₃.", "In charge −2 it lies 0.8 Å into the amorphous Al₂O₃ from interface 2, the lower cation-terminated (001) face of GaAs under Al₂O₃.", "At a level outside the gap of GaAs, one of the two charges would in time give its carrier to those bands. It stays at the defect here, since this thin cell's gap is wider or its own atoms hold it."], "conventions": "Edges, levels and orbitals count from each functional's own valence edge of GaAs, where that layer comes nearest to the defect. A formation energy has the Fermi level there, and exchanges atoms with O₂ molecules. Atoms keep their numbers in the clean stack. The near atoms' places count from the defect's centre, with z across the layers. Each is at its periodic image nearest that, so a bond may cross the cell's edge. An IAO charge is an atom's charge in our DFT code's intrinsic atomic orbitals. A distortion includes any shift of whole layers against each other, which so small a cell can exaggerate.", "band_edges_eV": {"HSE06": {"GaAs": {"valence": 0.0, "conduction": 1.25}, "amorphous Al₂O₃": {"valence": -2.77, "conduction": 2.67}}, "HISS": {"GaAs": {"valence": 0.0, "conduction": 1.62}, "amorphous Al₂O₃": {"valence": -3.26, "conduction": 3.25}}, "TASK": {"GaAs": {"valence": 0.0, "conduction": 1.56}, "amorphous Al₂O₃": {"valence": -2.32, "conduction": 3.8}}, "r²SCAN": {"GaAs": {"valence": 0.0, "conduction": 0.85}, "amorphous Al₂O₃": {"valence": -2.15, "conduction": 2.22}}, "G₀W₀ from HSE06, in the bulk crystal, on HSE06's scale, with no like correction to the defect's levels": {"known_error": "G₀W₀'s edges aren't shown to be better than the hybrids'. It has no vertex terms or vibrations, its gap of Si is 1.41 eV, or 26% over the 1.12 measured at room temperature, and a start from r²SCAN made seven crystals' gaps 6 to 15% narrower.", "GaAs": {"valence": -0.58, "conduction": 0.91}}}, "lowest held charges as the Fermi level rises through the gap of GaAs": {"HSE06": ["0", "−2"], "HISS": ["0", "−2"], "TASK": ["0", "−2"], "r²SCAN": ["0", "−2"]}, "charge_transition_levels": [{"charges": "0/−1", "eV": {"HSE06": 1.79, "HISS": 2.08, "TASK": 1.87, "r²SCAN": 1.43}, "against GaAs": {"over the conduction edge": ["HSE06", "HISS", "TASK", "r²SCAN"]}, "in_HSE06": {"both_charges_can_be_the_lowest": false, "mass_weighted_distortion_angstrom_root_u": 14.9, "note": "The two charges differ in their bonds, so the distortion and any relaxation energy include that rebonding, which may have a barrier.", "from the edges of GaAs, eV": {"over_valence": 1.79, "under_conduction": -0.54}, "from the edges of amorphous Al₂O₃, eV": {"over_valence": 4.55, "under_conduction": 0.88}, "eV in a cell of twice the area": 1.82}}, {"charges": "0/−2", "eV": {"HSE06": 1.05, "HISS": 1.35, "TASK": 1.02, "r²SCAN": 0.75}, "against GaAs": {"in the gap": ["HSE06", "HISS", "TASK", "r²SCAN"]}, "in_HSE06": {"both_charges_can_be_the_lowest": true, "mass_weighted_distortion_angstrom_root_u": 16.0, "note": "The two charges differ in their bonds, so the distortion and any relaxation energy include that rebonding, which may have a barrier.", "from the edges of GaAs, eV": {"over_valence": 1.05, "under_conduction": 0.2}, "from the edges of amorphous Al₂O₃, eV": {"over_valence": 3.82, "under_conduction": 1.62}, "eV in a cell of twice the area": 1.12}}, {"charges": "−1/−2", "eV": {"HSE06": 0.31, "HISS": 0.62, "TASK": 0.17, "r²SCAN": 0.07}, "against GaAs": {"in the gap": ["HSE06", "HISS", "TASK", "r²SCAN"]}, "in_HSE06": {"both_charges_can_be_the_lowest": false, "mass_weighted_distortion_angstrom_root_u": 7.9, "that without the shift of the whole GaAs against the rest": 7.0, "note": "The two charges differ in their bonds, so the distortion and any relaxation energy include that rebonding, which may have a barrier.", "from the edges of GaAs, eV": {"over_valence": 0.31, "under_conduction": 0.93}, "from the edges of amorphous Al₂O₃, eV": {"over_valence": 3.08, "under_conduction": 2.36}, "at the fixed atoms of charge −1": {"vertical_level_eV": 1.05}, "eV in a cell of twice the area": 0.41}}], "U = E(q+1) + E(q−1) − 2E(q), in eV, by q": {"−1": {"HSE06": -1.47, "HISS": -1.46, "TASK": -1.7, "r²SCAN": -1.36}}, "charge_states": [{"charge": "0", "formation_energy_eV": {"HSE06": -1.22, "HISS": -1.5, "r²SCAN": -1.4}, "in_HSE06": {"net_spin_moment_mu_B": 0, "atoms": [{"atom": "O258", "bonds_angstrom": {"As11": 1.74, "Ga3": 1.794}, "bond_angles_degrees": [141.3], "iao_charge": -0.78}, {"atom": "Ga3", "bonds_angstrom": {"O258": 1.794, "O123": 1.873, "O119": 1.919, "As14": 2.498}, "bond_angles_degrees": [99.2, 101.1, 108.0, 111.7, 113.4, 121.2], "iao_charge": 0.94, "iao_charge_in_the_clean_stack": 0.72}, {"atom": "As11", "bonds_angstrom": {"O258": 1.74, "Ga4": 2.446, "Ga19": 2.458, "Ga20": 2.469}, "bond_angles_degrees": [86.6, 107.1, 110.6, 111.0, 118.1, 122.2], "iao_charge": 0.49, "iao_charge_in_the_clean_stack": -0.1}], "new_bonds_angstrom": {"Ga3–O258": 1.79, "As11–O258": 1.74}, "broken_bonds_angstrom": {"Ga3–As11": 3.33}, "largest_move_of_a_host_atom_angstrom": {"within 5 Å": 0.49, "beyond": 0.18}, "included_correction_for_periodic_images_eV": 0.0, "near_atoms_angstrom": {"O258": [0.0, 0.0, 0.0], "As11": [0.77, 0.61, 1.44], "Ga3": [-1.48, -0.85, -0.54], "O123": [-0.77, -1.81, -1.98], "O119": [-2.56, 0.62, -1.13], "Ga4": [1.92, 2.2, -0.03], "O122": [0.92, -2.77, -0.04], "Al195": [0.9, -2.42, -1.7], "O117": [0.45, 3.15, -0.77], "Ga19": [-0.85, 1.77, 2.88], "O124": [2.82, 1.53, -1.41], "As14": [-2.35, -2.5, 1.13], "Ga20": [2.0, -0.99, 2.87], "O171": [2.19, -1.61, -2.42], "Al244": [-2.48, 1.5, -2.77], "Ga8": [-3.55, 1.88, -0.15], "O220": [-1.12, 2.67, -2.95]}}, "change of HSE06's formation energy in a cell of twice the area, eV": -0.12, "higher_forms_without_the_electronic_search": {"r²SCAN": [{"eV_higher": 0.05, "net_spin_moment_mu_B": 0, "new_bonds_angstrom": {"As11–O258": 1.74, "Ga20–O258": 1.81}, "broken_bonds_angstrom": {"As11–Ga20": 3.32}}, {"eV_higher": 0.16, "net_spin_moment_mu_B": 0, "new_bonds_angstrom": {"Ga3–O122": 1.93, "Ga4–O258": 1.8, "As11–O258": 1.77, "O124–Al235": 1.81}, "broken_bonds_angstrom": {"Ga3–O119": 3.38, "Ga4–As11": 3.13, "O128–Al244": 2.71, "Al148–O232": 2.44, "O161–Al235": 2.93, "O228–Al235": 3.06}}, {"eV_higher": 0.2, "net_spin_moment_mu_B": 0, "new_bonds_angstrom": {"Ga3–O122": 1.94, "Ga3–O258": 1.8, "As11–O258": 1.76}, "broken_bonds_angstrom": {"Ga3–As11": 3.19, "Ga3–O119": 3.43, "O128–Al244": 2.72}}, {"eV_higher": 0.34, "net_spin_moment_mu_B": 0, "new_bonds_angstrom": {"Ga3–O258": 1.89, "As11–O258": 1.82, "Al195–O258": 2.0}, "broken_bonds_angstrom": {"Ga3–As11": 3.33, "O173–Al195": 2.76}}, {"eV_higher": 1.13, "net_spin_moment_mu_B": 0, "new_bonds_angstrom": {"Ga3–O258": 1.87, "Ga4–O258": 1.84, "As11–As12": 2.56, "O171–Al185": 2.09, "Al195–O258": 1.85}, "broken_bonds_angstrom": {"Ga3–As11": 4.39, "Ga4–As12": 3.53, "O173–Al195": 2.78}}, {"eV_higher": 1.19, "net_spin_moment_mu_B": 0, "new_bonds_angstrom": {"Ga3–O258": 1.86, "Ga4–O258": 1.83, "As11–As12": 2.56, "Al195–O258": 1.89}, "broken_bonds_angstrom": {"Ga3–As11": 4.39, "Ga4–As12": 3.57, "O173–Al195": 2.6}}]}}, {"charge": "−1", "formation_energy_eV": {"HSE06": 0.56, "HISS": 0.58, "r²SCAN": 0.03}, "in_HSE06": {"net_spin_moment_mu_B": 1, "atoms": [{"atom": "O258", "bonds_angstrom": {"Al195": 1.821, "Ga3": 1.873, "Ga4": 1.902}, "bond_angles_degrees": [92.7, 124.5, 139.2], "iao_charge": -0.82}, {"atom": "As11", "bonds_angstrom": {"Ga4": 2.405, "Ga19": 2.411, "Ga20": 2.413}, "bond_angles_degrees": [114.7, 117.6, 126.3], "iao_charge": -0.01, "iao_charge_in_the_clean_stack": -0.1}, {"atom": "Ga3", "bonds_angstrom": {"O119": 1.86, "O258": 1.873, "O123": 1.876, "As14": 2.558}, "bond_angles_degrees": [82.5, 98.0, 101.2, 117.4, 120.8, 133.3], "iao_charge": 0.92, "iao_charge_in_the_clean_stack": 0.72}, {"atom": "Ga4", "bonds_angstrom": {"O124": 1.788, "O117": 1.901, "O258": 1.902, "As11": 2.405}, "bond_angles_degrees": [84.8, 102.3, 103.6, 109.9, 113.5, 132.9], "iao_charge": 0.87, "iao_charge_in_the_clean_stack": 0.69}, {"atom": "As12", "bonds_angstrom": {"Ga18": 2.422, "Ga5": 2.431, "Ga23": 2.436}, "bond_angles_degrees": [95.1, 104.9, 107.0], "iao_charge": -0.17, "iao_charge_in_the_clean_stack": -0.14}, {"atom": "O173", "bonds_angstrom": {"Al166": 1.682, "Al243": 1.703}, "bond_angles_degrees": [117.5], "iao_charge": -0.93, "iao_charge_in_the_clean_stack": -0.9}, {"atom": "Al195", "bonds_angstrom": {"O122": 1.696, "O171": 1.747, "O123": 1.811, "O258": 1.821}, "bond_angles_degrees": [85.7, 105.5, 111.8, 114.2, 115.1, 119.9], "iao_charge": 1.33, "iao_charge_in_the_clean_stack": 1.32}], "new_bonds_angstrom": {"Ga3–O258": 1.87, "Ga4–O258": 1.9, "O171–Al185": 2.02, "Al195–O258": 1.82}, "broken_bonds_angstrom": {"Ga3–As11": 3.59, "Ga4–As12": 3.04, "O173–Al195": 2.9}, "largest_move_of_a_host_atom_angstrom": {"within 5 Å": 1.03, "beyond": 0.28}, "hirshfeld_spins": {"As11": 0.62}, "hyperfine_couplings_MHz": [{"atom": "As11", "isotope": "As-75", "isotropic": 91.9, "principal_values": [-130.4, -129.0, 535.0]}, {"atom": "As12", "isotope": "As-75", "isotropic": 172.0, "principal_values": [160.6, 166.0, 189.3]}, {"atom": "As27", "isotope": "As-75", "isotropic": 61.4, "principal_values": [47.7, 49.8, 86.6]}, {"atom": "As28", "isotope": "As-75", "isotropic": 49.6, "principal_values": [38.2, 39.9, 70.8]}], "localised_orbitals": [{"eV": 1.08, "spin": "down", "filling": 0.0, "share_on_the_near_atoms": 0.58, "largest_shares": {"As11": 0.48}}], "included_correction_for_periodic_images_eV": 0.03, "near_atoms_angstrom": {"O258": [0.25, 0.05, -1.0], "Ga3": [-1.43, -0.7, -0.65], "Ga4": [1.34, 1.48, -0.38], "As11": [0.82, 0.63, 1.81], "Al195": [0.87, -1.48, -1.76], "O119": [-2.56, 0.7, -1.11], "O123": [-0.87, -1.94, -1.94], "O122": [1.71, -2.29, -0.52], "O117": [0.35, 3.03, -0.84], "O124": [2.78, 1.34, -1.43], "As14": [-2.27, -2.37, 1.1], "Ga19": [-0.87, 1.87, 3.0], "Ga20": [2.12, -0.98, 3.06], "O171": [1.84, -1.15, -3.18], "Al244": [-2.49, 1.49, -2.79], "Ga8": [-3.58, 1.94, -0.14], "O220": [-1.13, 2.63, -3.04], "As12": [3.2, 3.19, 1.32], "O173": [1.13, -4.31, -2.34], "Ga23": [4.77, 1.94, 2.7], "Ga18": [2.05, 4.65, 2.86], "Al243": [0.1, -4.75, -3.63], "Al166": [2.4, -5.35, -1.97], "Ga5": [4.46, 4.96, 0.23]}}, "change of HSE06's formation energy in a cell of twice the area, eV": -0.09}, {"charge": "−2", "formation_energy_eV": {"HSE06": 0.88, "HISS": 1.2, "r²SCAN": 0.09}, "in_HSE06": {"net_spin_moment_mu_B": 0, "atoms": [{"atom": "O258", "bonds_angstrom": {"Al195": 1.79, "Ga4": 1.909, "Ga3": 1.915}, "bond_angles_degrees": [90.3, 118.5, 126.2], "iao_charge": -0.85}, {"atom": "Ga4", "bonds_angstrom": {"O124": 1.812, "O258": 1.909, "O117": 1.936, "As11": 2.448}, "bond_angles_degrees": [80.7, 96.8, 97.9, 109.0, 110.6, 140.2], "iao_charge": 0.82, "iao_charge_in_the_clean_stack": 0.69}, {"atom": "As12", "bonds_angstrom": {"Ga18": 2.427, "Ga5": 2.428, "Ga23": 2.439}, "bond_angles_degrees": [94.3, 105.4, 106.4], "iao_charge": -0.15, "iao_charge_in_the_clean_stack": -0.14}, {"atom": "O173", "bonds_angstrom": {"Al166": 1.681, "Al243": 1.701}, "bond_angles_degrees": [117.1], "iao_charge": -0.93, "iao_charge_in_the_clean_stack": -0.9}, {"atom": "Al195", "bonds_angstrom": {"O122": 1.705, "O171": 1.739, "O258": 1.79, "O123": 1.805}, "bond_angles_degrees": [87.1, 105.5, 110.7, 111.6, 113.2, 125.0], "iao_charge": 1.31, "iao_charge_in_the_clean_stack": 1.32}], "new_bonds_angstrom": {"Ga3–O258": 1.91, "Ga4–O258": 1.91, "O171–Al185": 1.95, "Al195–O258": 1.79}, "broken_bonds_angstrom": {"Ga4–As12": 2.91, "O173–Al195": 2.93}, "largest_move_of_a_host_atom_angstrom": {"within 5 Å": 1.09, "beyond": 0.31}, "included_correction_for_periodic_images_eV": 0.19, "near_atoms_angstrom": {"Ga3": [-1.17, -0.53, -0.48], "O258": [0.38, 0.22, -1.32], "As11": [0.37, 0.33, 1.53], "Ga4": [1.41, 1.51, -0.36], "Al195": [0.91, -1.41, -1.82], "O123": [-0.83, -1.87, -1.84], "O119": [-2.45, 0.75, -1.04], "O122": [1.73, -2.21, -0.56], "O117": [0.38, 3.08, -0.82], "As14": [-2.29, -2.43, 1.07], "O124": [2.88, 1.43, -1.41], "Ga19": [-0.86, 1.82, 2.94], "Ga20": [1.91, -0.93, 2.92], "O171": [1.9, -1.17, -3.23], "Al244": [-2.44, 1.5, -2.74], "Ga8": [-3.54, 1.94, -0.12], "O220": [-1.09, 2.64, -3.04], "As12": [3.15, 3.16, 1.29], "O173": [1.17, -4.29, -2.34], "Ga23": [4.73, 1.9, 2.66], "Ga18": [2.0, 4.65, 2.83], "Al243": [0.13, -4.73, -3.61], "Al166": [2.42, -5.34, -1.97], "Ga5": [4.42, 4.94, 0.24]}}, "change of HSE06's formation energy in a cell of twice the area, eV": 0.01, "higher_forms_without_the_electronic_search": {"r²SCAN": [{"eV_higher": 0.83, "net_spin_moment_mu_B": 0, "new_bonds_angstrom": {"Ga3–O122": 1.76, "Ga3–O258": 2.05, "Ga4–O258": 1.89, "O119–Al195": 1.76, "O124–Al235": 1.81, "Al133–O225": 2.27, "O153–Al257": 2.15, "O158–Al165": 2.03, "O171–Al185": 1.82, "O171–Al193": 1.81, "Al195–O199": 1.72, "Al195–O258": 1.72}, "broken_bonds_angstrom": {"Ga3–O119": 3.81, "Ga4–As12": 2.92, "O122–Al195": 4.03, "Al148–O232": 2.65, "O158–Al185": 2.39, "O161–Al235": 3.2, "O171–Al195": 3.7, "O173–Al195": 5.1, "O199–Al244": 2.77, "O228–Al235": 3.3}}]}}], "to_add_to_HSE06's_formation_energies_eV": {"with O from amorphous Al₂O₃ that is in equilibrium with the element Al": 5.0}, "charges_tried_and_not_held": {"HSE06": {"+1": "a hole lay in the stack's own filled states, wholly or in part"}, "r²SCAN": {"+2": "a hole lay in the stack's own filled states, wholly or in part", "+1": "a hole lay in the stack's own filled states, wholly or in part"}}, "agreement_of_the_functionals": {"formation_energies_of_one_sign": "3 of 3"}, "run_times": ["r²SCAN relaxation in our DFT code, 17 runs (257 to 258 atoms): 99 to 1,087 s each on 16 vCPUs (AMD EPYC, Intel Xeon, Intel Xeon 6975P-C).", "search of the defect's forms with the learned potential PET-MAD, 2 runs (258 atoms): 328 to 433 s each on 16 vCPUs (Intel Xeon).", "r²SCAN single point with a search for lower states in our DFT code (257 atoms): 109 s on 32 vCPUs (AMD EPYC).", "r²SCAN rough single points on the proposed forms in our DFT code, 5 runs (258 atoms): 175 to 424 s each on 16 vCPUs (AMD EPYC, Intel Xeon, Intel Xeon Platinum 8375C).", "relaxations with a learned potential, and not DFT, 6 runs (258 atoms): 4 to 21 s each on one shared H100.", "r²SCAN single point with a search for lower states in our DFT code, 3 runs (258 atoms): 15 to 26 s each on one H100.", "r²SCAN relaxation in our DFT code, 8 runs (257 to 258 atoms): 14 to 55 s each on one H100.", "HSE06 relaxation in our DFT code, 2 runs (257 to 514 atoms): 25 to 57 s each on one H200.", "HSE06 single point with a search for lower states in our DFT code (257 atoms): 46 s on one H200.", "HSE06 relaxation in our DFT code, 8 runs (258 to 515 atoms): 21 to 112 s each on one H100.", "HSE06 single point with a search for lower states in our DFT code, 4 runs (258 atoms): 49 to 55 s each on one H100.", "HISS single point with a search for lower states in our DFT code, 3 runs (258 atoms): 64 to 85 s each on one H100.", "HISS single point with a search for lower states in our DFT code (257 atoms): 120 s on one H200.", "TASK single point with a search for lower states in our DFT code, 3 runs (258 atoms): 15 to 18 s each on one H100.", "TASK single point with a search for lower states in our DFT code (257 atoms): 106 s on 32 vCPUs (AMD EPYC)."]}